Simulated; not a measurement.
{"formula": "Li2CrF6", "space_group": "P2_1/c", "property": "magnetic ground state among collinear orders", "method": {"name": "r²SCAN+U (U = 1 eV on Cr)", "program": "dft", "known_error": "On oxides and halides with a U in our tests, it told rightly whether a magnet has a net moment or is an antiferromagnet in 158 of 184, missed measured ordered moments by 0.3 μB on average, and gave an order to 10 of 11 that really have none. Its competing phases and elements may have used one too. Put on one zero, their energies agreed within 0.13 meV per atom in nine of ten, but about one magnetic run in fifty ended in another state."}, "notes": ["The moments are spins alone, and a site's is that within a sphere whose radius is about 0.4 of its atom's shortest bond.", "In our tests on five chlorides and bromides, the gap in r²SCAN with a U was up to 1.5 eV too narrow. We have tested no fluoride, whose gap may be several eV too narrow."], "caution": "Some of these results are doubtful; see the notes after them.", "structure": {"cell": {"a": 4.56, "b": 4.562, "c": 9.878, "beta": 116.67}, "sites": [["Li", "4e", 0.3462, -0.0015, 0.3348], ["Cr", "2a", 0, 0, 0], ["F", "4e", 0.0428, 0.6919, 0.349], ["F", "4e", 0.2799, 0.2185, 0.4988], ["F", "4e", 0.348, 0.6941, 0.655]], "relaxed_in": "r²SCAN+U (U = 1 eV on Cr)", "starting_structure": "a calculated one from the Materials Project"}, "values": {"magnetic_order": "ferromagnetic", "kind_of_order_is_decided_in_this_method": false, "net_moment_μB_per_formula_unit": 2.0, "magnetisation_T": 0.25, "site_moments_μB": {"Cr": 1.64}, "list_of_orders": [{"order": "parallel spins", "energy_meV_per_magnetic_atom": 0}, {"order": "spins opposed in none of the Cr–Cr pairs at 4.56 Å and half at 5.44 Å", "energy_meV_per_magnetic_atom": 0.3}, {"order": "spins opposed in none of the Cr–Cr pairs at 4.56 Å and all at 5.44 Å", "energy_meV_per_magnetic_atom": 0.5}, {"order": "spins opposed in half of the Cr–Cr pairs at 4.56 Å and half at 5.44 Å", "energy_meV_per_magnetic_atom": 1.0}, {"order": "spins opposed in all of the Cr–Cr pairs at 4.56 Å and half at 5.44 Å", "energy_meV_per_magnetic_atom": 1.8}]}, "ground_state": {"method": "r²SCAN+U", "program": "dft", "energy_above_hull_meV_per_atom": 0}, "notes_on_the_results": {"notes": ["By their coarse meshes of k-points, the list's energies can be several meV off.", "The magnetic order is undecided, since the lowest states are too close to rank with confidence. One of them has opposed spins and no net moment, and the values are for another.", "This is the lowest state found from ten collinear starts. The list's distances and energies, per Cr, are from rougher runs with fewer k-points, on the structure relaxed from parallel spins. With the full k-points, and relaxed only where that promised a gain, the best other state of short period lies 0.5 meV per Cr higher. An order that turns over less often, as with two layers up and two down, lies closer to parallel spins, at +0.3 meV per Cr with the full k-points, but isn't counted as the best other state. In the rougher runs, an opposed order at +1.8 meV per Cr has a gap in r²SCAN+U that is 0.12 eV wider than parallel spins'. The list leaves out further states, from +1.0 up.", "The electrons with a U may settle in several states, and this is the lowest that a search found in this cell."]}}